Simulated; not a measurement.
{"formula": "Ba3CaO4", "space_group": "Amm2", "property": "Seebeck coefficient against doping and temperature", "of": {"carriers": "holes"}, "method": {"name": "Boltzmann equation at a constant relaxation time, on r²SCAN's bands with spin–orbit coupling", "program": "The DFT code and BoltzTraP2 26.3.1", "known_error": "In our only tests with gaps over 1 eV in r²SCAN, on three oxides and TiCoSb, whose gaps reach 2.2 eV, it fell short of all 14 measured coefficients, typically by a third."}, "notes": ["BoltzTraP2 interpolated the bands from 478 k-points that symmetry leaves distinct, and misses further points near the edges by about 2 meV.", "Each mass is that of one parabolic band with as many holes and the same conductivity or Seebeck coefficient.", "The values without an axis are for grains of all orientations side by side.", "While one sign of carrier conducts, the coefficient depends on how the relaxation time changes with energy, and not on its length. The second set of values has scattering in proportion to the density of states, which in doped crystals missed measurements by more, nearly always falling short, and sometimes had the wrong sign.", "Doping only moves the Fermi level in the static crystal's bands, which is crude at 10²¹ per cm³. Phonon drag and polarons are left out, and whether the crystal can be so doped or so heated isn't calculated.", "The remaining notes are on the crystal's structure and ground state.", "The gap in r²SCAN is typically 20 to 30% too narrow, by our tests."], "caution": "Some of these results are doubtful; see the notes after them.", "values": {"net_doping_per_cm3": [1e+18, 1e+19, 1e+20, 1e+21], "seebeck_coefficient_microvolt_per_K": {"300 K": [629, 433, 250, 107], "600 K": [750, 552, 357, 178], "900 K": [811, 613, 415, 226]}, "seebeck_coefficient_with_scattering_by_density_of_states_microvolt_per_K": {"300 K": [519, 323, 150, 61], "600 K": [655, 458, 267, 117], "900 K": [730, 532, 337, 162]}, "seebeck_coefficient_by_axis_microvolt_per_K": {"a": {"300 K": [619, 422, 239, 99], "600 K": [732, 534, 338, 157], "900 K": [782, 584, 387, 196]}, "b": {"300 K": [658, 462, 276, 122], "600 K": [786, 588, 392, 211], "900 K": [850, 652, 455, 263]}, "c": {"300 K": [659, 462, 277, 123], "600 K": [787, 589, 393, 212], "900 K": [852, 654, 456, 264]}}, "conductivity_over_relaxation_time_1e18_per_ohm_m_s": {"300 K": [0.024, 0.24, 2.3, 22], "600 K": [0.022, 0.22, 2.2, 21], "900 K": [0.02, 0.2, 2.0, 20]}, "conductivity_over_relaxation_time_by_axis_1e18_per_ohm_m_s": {"a": {"300 K": [0.053, 0.53, 5.1, 43], "600 K": [0.043, 0.43, 4.2, 38], "900 K": [0.036, 0.36, 3.5, 33]}, "b": {"300 K": [0.0096, 0.097, 1.0, 11], "600 K": [0.011, 0.11, 1.1, 12], "900 K": [0.013, 0.13, 1.3, 13]}, "c": {"300 K": [0.0094, 0.095, 0.98, 11], "600 K": [0.011, 0.11, 1.1, 12], "900 K": [0.012, 0.12, 1.3, 13]}}, "fermi_level_below_the_valence_band_top_eV": {"300 K": [-0.11, -0.05, 0.02, 0.12], "600 K": [-0.3, -0.18, -0.06, 0.09], "900 K": [-0.51, -0.33, -0.15, 0.05]}, "conductivity_mass_in_electron_masses": {"300 K": [1.2, 1.2, 1.2, 1.3], "600 K": [1.3, 1.3, 1.3, 1.4], "900 K": [1.4, 1.4, 1.4, 1.4]}, "seebeck_mass_in_electron_masses": {"300 K": [2.9, 2.9, 3.1, 3.9], "600 K": [3.7, 3.7, 3.7, 3.9], "900 K": [3.9, 3.9, 3.9, 4.0]}, "highest_power_factor_over_relaxation_time_1e10_W_per_m_K2_s": {"300 K": 25, "600 K": 65, "900 K": 100}, "doping_at_that_power_factor_per_cm3": {"300 K": 8e+20, "600 K": 1e+21, "900 K": 1e+21}, "seebeck_coefficient_at_that_power_factor_microvolt_per_K": {"300 K": 118, "600 K": 178, "900 K": 226}, "gap_of_these_bands_eV": 2.75}, "structure": {"cell": {"a": 5.317, "b": 7.775, "c": 7.768}, "sites": [["Ba", "2a", 0, 0, 0], ["Ba", "4e", 0.5, 0.2499, 0.246], ["Ca", "2a", 0, 0, 0.4725], ["O", "2b", 0.5, 0, 0.5049], ["O", "2b", 0.5, 0, 0.9955], ["O", "4d", 0, 0.2205, 0.2879]], "relaxed_in": "r²SCAN", "starting_structure": "a calculated one from the Open Quantum Materials Database"}, "ground_state": {"method": "r²SCAN", "program": "dft", "energy_above_hull_meV_per_atom": 103, "magnetic_order": "none"}, "notes_on_the_results": {"notes": ["The bands have a gap of 2.75 eV, against a gap of 2.78 eV without spin–orbit coupling.", "Within 0.3 eV of their top, the valence bands have maxima at Γ (one valley), at Γ (one valley, 0.05 eV lower), at Γ (one valley, 0.18 eV lower) and at Γ (one valley, 0.29 eV lower).", "The highest power factor is sought among the dopings of 10¹⁷ to 10²¹ per cm³ that give the coefficient the carriers' own sign, and leave the Fermi level within 0.5 eV of the gap. At 600 and 900 K it is still rising at one of those limits."]}, "run_times": {"this_property": ["r²SCAN+SOC single point with band energies, 3 runs (8 atoms, 54 k-points): from 12 s (bands at 54 k-points) to 34 s (bands at 238 k-points) on 16 vCPUs (AMD EPYC), summing to 71 s.", "BoltzTraP2, band interpolation and Boltzmann transport (8 atoms, 28 bands, 478 irreducible k-points): 10 s on 4 vCPUs (Intel Xeon).", "BoltzTraP2, band interpolation and search for valleys (8 atoms, 28 bands, 478 irreducible k-points): 4 s on 4 vCPUs (Intel Xeon).", "Together these used 20 vCPU-minutes."]}}